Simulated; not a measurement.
{"formula": "Ba(OH)2·3H2O", "space_group": "Pnma", "property": "effective masses", "method": {"name": "r²SCAN+rVV10 without spin–orbit coupling or phonons, as the bare bands' conductivity masses, averaged over each edge's carriers at 300 K", "program": "The DFT code and BoltzTraP2 26.3.1", "known_error": "We have no test on bands as narrow as its holes', whose masses depend strongly on the functional, and whose real carriers often hop as small polarons, while in our tests the electrons' masses of 12 semiconductors were 8% off HSE06's."}, "notes": ["A carrier's mass is the harmonic mean over directions.", "The distance to the next band is the least at one k-point, among the states within 0.1 eV of the edge.", "The remaining notes are on the crystal's structure and ground state.", "The gap in r²SCAN+rVV10 is typically 20 to 30% too narrow, by our tests."], "structure": {"cell": {"a": 7.527, "b": 11.192, "c": 5.876}, "sites": [["Ba", "4c", 0.0337, 0.25, 0.078], ["O", "4c", 0.3946, 0.25, 0.9733], ["O", "8d", 0.0586, 0.0784, 0.7561], ["O", "8d", 0.2273, 0.0971, 0.3673], ["H", "8d", 0.0391, 0.5225, 0.2592], ["H", "8d", 0.0482, 0.6801, 0.396], ["H", "8d", 0.1686, 0.0839, 0.5196], ["H", "8d", 0.1965, 0.525, 0.8348]], "relaxed_in": "r²SCAN+rVV10", "starting_structure": "a measured one from the Crystallography Open Database"}, "values": {"electron_mass_mₑ": 0.46, "electron_masses_by_direction_mₑ": {"along b": 0.46, "along a": 0.46, "along c": 0.47}, "electron_density_of_states_mass_mₑ": 0.46, "effective_density_of_conduction_states_at_300_K_per_cm3": 7.8e+18, "conduction_bottom_at": "Γ", "distance_to_the_next_conduction_band_eV": 1.22, "hole_mass_mₑ": 9.8, "hole_masses_by_direction_mₑ": {"along c": 7.7, "along b": 9.8, "along a": 14}, "hole_density_of_states_mass_mₑ": 9.7, "effective_density_of_valence_states_at_300_K_per_cm3": 7.6e+20, "valence_top_at": "Γ", "distance_to_the_next_valence_band_eV": 0.0}, "ground_state": {"method": "r²SCAN+rVV10", "program": "dft", "energy_above_hull_meV_per_atom": 0, "magnetic_order": "none"}, "run_times": {"this_property": ["r²SCAN+rVV10 single point with band energies, 6 runs (56 atoms, 16 k-points): from 8 s (bands at 4 k-points) to 42 s (bands at 320 k-points) on 16 vCPUs (AMD EPYC), summing to 2.7 min.", "BoltzTraP2, band interpolation and Boltzmann transport (56 atoms, 17 bands, 303 irreducible k-points): 9 s on 4 vCPUs (Intel Xeon).", "Together these used 44 vCPU-minutes."]}}